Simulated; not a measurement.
{"formula": "C13H15NO6", "space_group": "P-1", "property": "refractive index and optical absorption", "method": {"name": "r²SCAN+rVV10 by independent particles, moved to HSE06's gap, without excitons, local fields, phonons or spin–orbit coupling", "program": "dft", "known_error": "In our tests on three crystals of molecules or rare-gas atoms the refractive index was 6 to 9% too high, partly because their relaxed cells are denser than the measured ones."}, "notes": ["Local fields, which are strong in a molecule or a molecular ion, would lower the index most along its bonds, and can halve the birefringence, though they hardly changed a carbonate's.", "The onsets rest on HSE06's gap, which is too narrow in such crystals, and leave out excitons, which lower a real edge and so take back much of that error, or reverse it. In our two tests, that gap lay 0.3 and 0.4 eV above the measured edge of absorption.", "Coordinates of k are in the reciprocal axes of the conventional cell.", "The remaining notes are on the crystal's structure and ground state.", "In a crystal of molecules, the gap in r²SCAN+rVV10 was typically 35 to 45% narrower than by G₀W₀ in our tests."], "values": {"refractive_index_at_long_wavelengths": 1.69, "electronic_permittivity": 2.84, "refractive_index_at_589_nm": 1.72, "refractive_index_at_589_nm_by_polarisation": {"at 20° from b": 1.52, "at 41° from c": 1.76, "at 49° from a": 1.86}, "birefringence_at_long_wavelengths": 0.301, "birefringence_at_589_nm": 0.337, "abbe_number": 26, "onset_of_direct_absorption_at_1_per_μm_eV": 3.87, "onset_above_band_gap_eV": 0.16, "onset_of_direct_absorption_at_10_per_μm_eV": 4.71, "direct_absorption_at_589_nm_per_μm": 0, "efficiency_of_an_ideal_solar_cell_0.5_μm_thick_by_direct_absorption_percent": 0.1}, "structure": {"cell": {"a": 5.433, "b": 11.339, "c": 11.871, "alpha": 63.13, "beta": 77.48, "gamma": 85.05}, "sites": [["C", "2i", 0.0262, 0.3442, 0.4764], ["C", "2i", 0.1274, 0.3436, 0.3507], ["C", "2i", 0.2223, 0.6522, 0.4833], ["C", "2i", 0.2174, 0.0665, 0.2741], ["C", "2i", 0.2486, 0.1858, 0.0342], ["C", "2i", 0.2822, 0.3283, 0.0119], ["C", "2i", 0.3312, 0.6511, 0.3589], ["C", "2i", 0.3192, 0.9855, 0.3812], ["C", "2i", 0.3224, 0.056, 0.7553], ["C", "2i", 0.3468, 0.0887, 0.1509], ["C", "2i", 0.4235, 0.9736, 0.8627], ["C", "2i", 0.4448, 0.6448, 0.9921], ["C", "2i", 0.4502, 0.0752, 0.6333], ["H", "2i", 0.0176, 0.4074, 0.8939], ["H", "2i", 0.0384, 0.1147, 0.285], ["H", "2i", 0.0472, 0.169, 0.0456], ["H", "2i", 0.1583, 0.341, 0.5345], ["H", "2i", 0.1446, 0.1051, 0.7663], ["H", "2i", 0.1596, 0.3451, 0.089], ["H", "2i", 0.2346, 0.5172, 0.8701], ["H", "2i", 0.2196, 0.9688, 0.477], ["H", "2i", 0.2489, 0.6704, 0.2031], ["H", "2i", 0.3127, 0.4075, 0.8105], ["H", "2i", 0.3524, 0.6453, 0.5434], ["H", "2i", 0.3231, 0.9563, 0.9587], ["H", "2i", 0.349, 0.1761, 0.9483], ["H", "2i", 0.373, 0.138, 0.5489], ["H", "2i", 0.4404, 0.3327, 0.2428], ["O", "2i", -0.0035, 0.3508, 0.2763], ["O", "2i", 0.1738, 0.6885, 0.2788], ["O", "2i", 0.2874, 0.6257, 0.0943], ["O", "2i", 0.3759, 0.332, 0.3292], ["O", "2i", 0.3885, 0.6447, 0.8955], ["O", "2i", 0.4515, 0.3832, 0.666], ["N", "2i", 0.2091, 0.421, 0.8882]], "relaxed_in": "r²SCAN+rVV10", "starting_structure": "a measured one from the Crystallography Open Database"}, "ground_state": {"method": "r²SCAN+rVV10", "program": "dft", "energy_above_hull_meV_per_atom": 164, "magnetic_order": "none"}, "notes_on_the_results": {"notes": ["Every transition is moved up by 0.83 eV, which makes the least direct gap 3.87 eV, as in HSE06. The band gap in HSE06 is 3.70 eV, and without phonons nothing is absorbed between the two.", "The transition across r²SCAN+rVV10's least direct gap, at a point near k = (0.34, −0.43, 0.01), is weak: its Kane energy 2|p|²/m is 0.05 eV, as a mean over polarisations. The first transition at that point whose mean Kane energy is 1 eV or more lies 1.81 eV higher.", "Some polarisation reaches 1 per μm at 3.87 eV, and each has done so by 4.71 eV. But they don't all reach it at once until 5.58 eV.", "Up to 11 eV, the mean ε₂, smoothed by 0.1 eV, has 5 peaks, of which the lowest in energy and the most prominent are 1.7 at 5.3 eV, 5.3 at 6.0 eV, 0.94 at 7.5 eV and 1.7 at 10.1 eV.", "The remaining notes are on the crystal's structure and ground state.", "Its volume ends 6% smaller than in the measured structure from which it began. The calculation leaves out thermal and zero-point expansion."]}, "run_times": {"this_property": ["HSE06 single point with band energies (70 atoms, 20 k-points, bands at 7 k-points): 69 s on 32 vCPUs (Intel Xeon).", "r²SCAN+rVV10 single point with independent-particle optics (70 atoms, 36 k-points, 18-point k-mesh for the optics, 268 bands, k·p interpolation between the k-points): 53 s on 16 vCPUs (Intel Xeon).", "r²SCAN+rVV10 single point with independent-particle optics (70 atoms, 36 k-points, 1 k-point for the optics, 96 empty bands): 40 s on 16 vCPUs (Intel Xeon).", "Together these used 62 vCPU-minutes."]}}